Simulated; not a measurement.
{"formula": "GeO2", "space_group": "P4_2/mnm", "property": "a dopant's or impurity's charge states, levels and formation energy", "of": {"defect": "Ag on Ge's site"}, "series": ["Guests on Ge's site in GeO2 (P4_2/mnm)", "Ag on Ge's site in different crystals"], "results": {"r²SCAN": {"method": {"name": "r²SCAN supercell at one k-point, searched from several starting structures in PBEsol, corrected for its size, and set against HSE06's band edges", "program": "VASP 6.6.1 for the supercells and the alignment of the band edges, and our DFT code for the host's permittivities, gap in HSE06 and competing phases, with our own scripts for the search, the relaxations and the size correction", "known_error": "As it's run here, against 33 measured levels of 4d and 5d metals on a site (21 in Si or Ge), this method was 0.18 eV off on average, or 14% of the gap (35% at worst), and mostly too high, where guessing mid-gap is 26% off. Any that it didn't find in the gap (5) count as at its edge. That passed our mark. The tests of the method as it's run here weren't blind: the calculation, and our rules for which values count, were refined after results on those cases had been seen, though nothing was fitted to them. Formation energies were checked only for 8 interstitial 3d metals in Si, and were 0.43 eV (16%) from measured ones on average, and mostly too low.", "formation_energies": "They are VASP's, and aren't shifted to our DFT code's, since no repeat in that code gave one. Only one of the host's elements is set by our DFT code's formation energy of the host. VASP's PAW files here are lighter, and on 247 binary compounds such files' formation energies differed from our DFT code's by 2% on average, but by up to 0.6 eV an ion in oxides."}, "values": {"stable_charges": null, "transition_levels": null, "formation_energy_with_fermi_level_at_valence_band_top_eV": null, "formation_energy_with_fermi_level_in_mid_gap_eV": null}}, "HSE06": {"method": {"name": "HSE06 supercell at one k-point, with the atoms relaxed from where r²SCAN left them after a search in PBEsol, and corrected for its size", "program": "Our DFT code, after the semilocal runs in VASP 6.6.1, with our own scripts for the search, the relaxations and the size correction", "known_error": "As it's run here, against 33 measured levels of 4d and 5d metals on a site (21 in Si or Ge), this method was 0.12 eV off on average, or 10% of the gap (32% at worst), and mostly too high, where guessing mid-gap is 26% off. Any that it didn't find in the gap (6) count as at its edge. That passed our mark. The tests of the method as it's run here weren't blind: the calculation, and our rules for which values count, were refined after results on those cases had been seen, though nothing was fitted to them."}, "values": {"stable_charges": null, "transition_levels": null}}, "DD-RSH-CAM": {"method": {"name": "DD-RSH-CAM supercell at one k-point, with the atoms relaxed from where r²SCAN left them after a search in PBEsol, and corrected for its size", "program": "Our DFT code, after the semilocal runs in VASP 6.6.1, with our own scripts for the search, the relaxations and the size correction", "known_error": "As it's run here, against 31 measured levels of 4d and 5d metals on a site (21 in Si or Ge), this method was 0.17 eV off on average, or 13% of the gap (32% at worst), and mostly too high, where guessing mid-gap is 25% off. Any that it didn't find in the gap (6) count as at its edge. That passed our mark. It gave no value for 2 more. The tests of the method as it's run here weren't blind: the calculation, and our rules for which values count, were refined after results on those cases had been seen, though nothing was fitted to them."}, "values": {"stable_charges": null, "transition_levels": null}}}, "agreement": "No functional gave this defect settled charges or levels, so there are none to compare.", "explaining_quantities": {"about": "These are for the first supercell, and the charges that came out stable, except those whose energy is only an estimate. Each functional relaxes from the last one's structure, and stops once it's predicted to gain under 8 meV more (16 in r²SCAN, after its first step), so distances may be a few hundredths of an Å off its own minimum, or still the last one's. One k-point can split bonds that should be equal, by as much as 6% for a soft centre in a narrow gap, and so a splitting of that size doesn't show a real distortion. A guest's move off its site may be false too. Orbitals are Kohn–Sham ones at the supercell's one k-point, which misses the band edges, and count from that functional's own valence-band top with no correction for the cell's charge, so they aren't transition levels. The nearest atoms needn't all be bonded.", "host_band_edges_on_r²SCAN's_structure_with_the_mean_potentials_aligned": {"r²SCAN": {"valence_band_top_eV": 0.0, "conduction_band_bottom_eV": 2.48}, "HSE06": {"valence_band_top_eV": -0.94, "conduction_band_bottom_eV": 2.82}}, "r²SCAN": {"moments_and_shares": "within VASP's atomic spheres", "nearest_atoms_of_the_replaced_atom_Å": {"O": [1.88, 1.88, 1.88, 1.88, 1.9, 1.9]}, "by_charge": {"+1": {"is_settled": false, "nearest_atoms_Å": {"O": [1.96, 1.96, 1.97, 1.97, 1.97, 1.97]}, "guest_off_its_site_Å": 0.0, "largest_move_of_a_host_atom_Å": 0.1, "the_cell's_moment_μB": 0, "highest_filled_orbital": {"eV": -0.22, "percent_on_the_guest": 0}, "lowest_empty_orbital": {"eV": 0.47, "percent_on_the_guest": 36}}, "0": {"is_settled": false, "nearest_atoms_Å": {"O": [1.96, 1.96, 2.0, 2.0, 2.04, 2.04]}, "guest_off_its_site_Å": 0.0, "largest_move_of_a_host_atom_Å": 0.13, "the_cell's_moment_μB": 1, "moment_on_the_guest_μB": 0.4, "highest_filled_orbital": {"eV": 0.37, "percent_on_the_guest": 36}, "lowest_empty_orbital": {"eV": 0.84, "percent_on_the_guest": 39}}, "-1": {"is_settled": false, "nearest_atoms_Å": {"O": [2.03, 2.03, 2.06, 2.06, 2.06, 2.06]}, "guest_off_its_site_Å": 0.0, "largest_move_of_a_host_atom_Å": 0.19, "the_cell's_moment_μB": 2, "moment_on_the_guest_μB": 0.88, "highest_filled_orbital": {"eV": 0.75, "percent_on_the_guest": 39}, "lowest_empty_orbital": {"eV": 2.0, "percent_on_the_guest": 50}}, "-2": {"is_settled": false, "nearest_atoms_Å": {"O": [2.06, 2.06, 2.07, 2.07, 2.19, 2.19]}, "guest_off_its_site_Å": 0.0, "largest_move_of_a_host_atom_Å": 0.32, "the_cell's_moment_μB": 1, "moment_on_the_guest_μB": 0.56, "highest_filled_orbital": {"eV": 2.31, "percent_on_the_guest": 56}, "lowest_empty_orbital": {"eV": 2.86, "percent_on_the_guest": 58}}}}, "HSE06": {"moments_and_shares": "Hirshfeld's and Voronoi's, in our DFT code", "nearest_atoms_of_the_replaced_atom_Å": {"O": [1.88, 1.88, 1.88, 1.88, 1.91, 1.91]}, "by_charge": {"+1": {"is_settled": false, "nearest_atoms_Å": {"O": [1.94, 1.95, 1.95, 1.95, 1.95, 1.95]}, "guest_off_its_site_Å": 0.0, "largest_move_of_a_host_atom_Å": 0.08, "the_cell's_moment_μB": 0, "highest_filled_orbital": {"eV": -0.24, "percent_on_the_guest": 0}, "lowest_empty_orbital": {"eV": 1.67, "percent_on_the_guest": 34}}, "0": {"is_settled": false, "nearest_atoms_Å": {"O": [1.94, 1.94, 1.99, 1.99, 2.04, 2.04]}, "guest_off_its_site_Å": 0.0, "largest_move_of_a_host_atom_Å": 0.13, "the_cell's_moment_μB": 1, "moment_on_the_guest_μB": 0.41, "highest_filled_orbital": {"eV": 0.29, "percent_on_the_guest": 28}, "lowest_empty_orbital": {"eV": 2.1, "percent_on_the_guest": 37}}, "-1": {"is_settled": false, "nearest_atoms_Å": {"O": [2.04, 2.04, 2.05, 2.05, 2.05, 2.05]}, "guest_off_its_site_Å": 0.0, "largest_move_of_a_host_atom_Å": 0.18, "the_cell's_moment_μB": 2, "moment_on_the_guest_μB": 0.93, "highest_filled_orbital": {"eV": 0.64, "percent_on_the_guest": 30}, "lowest_empty_orbital": {"eV": 3.23, "percent_on_the_guest": 47}}, "-2": {"is_settled": false, "nearest_atoms_Å": {"O": [2.07, 2.07, 2.07, 2.07, 2.19, 2.19]}, "guest_off_its_site_Å": 0.0, "largest_move_of_a_host_atom_Å": 0.32, "the_cell's_moment_μB": 1, "moment_on_the_guest_μB": 0.59, "highest_filled_orbital": {"eV": 2.03, "percent_on_the_guest": 45}, "lowest_empty_orbital": {"eV": 4.29, "percent_on_the_guest": 56}}}}, "DD-RSH-CAM": {"moments_and_shares": "Hirshfeld's and Voronoi's, in our DFT code", "nearest_atoms_of_the_replaced_atom_Å": {"O": [1.87, 1.87, 1.87, 1.87, 1.92, 1.92]}, "by_charge": {"+1": {"is_settled": false, "nearest_atoms_Å": {"O": [1.94, 1.94, 1.94, 1.94, 1.94, 1.94]}, "guest_off_its_site_Å": 0.0, "largest_move_of_a_host_atom_Å": 0.08, "the_cell's_moment_μB": 0, "highest_filled_orbital": {"eV": -0.25, "percent_on_the_guest": 0}, "lowest_empty_orbital": {"eV": 3.13, "percent_on_the_guest": 34}}, "0": {"is_settled": false, "nearest_atoms_Å": {"O": [1.94, 1.94, 1.98, 1.98, 2.05, 2.05]}, "guest_off_its_site_Å": 0.0, "largest_move_of_a_host_atom_Å": 0.13, "the_cell's_moment_μB": 1, "moment_on_the_guest_μB": 0.42, "highest_filled_orbital": {"eV": 0.17, "percent_on_the_guest": 23}, "lowest_empty_orbital": {"eV": 3.47, "percent_on_the_guest": 38}}, "-1": {"is_settled": false, "nearest_atoms_Å": {"O": [2.04, 2.04, 2.05, 2.05, 2.05, 2.05]}, "guest_off_its_site_Å": 0.0, "largest_move_of_a_host_atom_Å": 0.19, "the_cell's_moment_μB": 2, "moment_on_the_guest_μB": 0.98, "highest_filled_orbital": {"eV": 0.37, "percent_on_the_guest": 23}, "lowest_empty_orbital": {"eV": 4.88, "percent_on_the_guest": 49}}, "-2": {"is_settled": false, "nearest_atoms_Å": {"O": [2.07, 2.07, 2.09, 2.09, 2.2, 2.2]}, "guest_off_its_site_Å": 0.0, "largest_move_of_a_host_atom_Å": 0.33, "the_cell's_moment_μB": 1, "moment_on_the_guest_μB": 0.64, "highest_filled_orbital": {"eV": 1.89, "percent_on_the_guest": 40}, "lowest_empty_orbital": {"eV": 6.13, "percent_on_the_guest": 56}}}}}, "structure": {"host": {"relaxed_in": "r²SCAN", "relaxed_by": "our DFT code", "cell": {"a": 4.412, "c": 2.87}, "sites": [["Ge", "2a", 0, 0, 0], ["O", "4f", 0.3061, 0.3061, 0]], "starting_structure": "a measured one from the Crystallography Open Database"}, "defect_in_r²SCAN": {"supercell_vectors_Å": [[0.0, 8.823, -5.74], [8.823, 0.0, -5.74], [-8.823, 0.0, -5.74]], "the_16_nearest_atoms_from_the_guest_by_charge_Å": {"+1, not settled": [["O", 1.38, 1.39, 0.0], ["O", -1.39, -1.38, 0.0], ["O", 0.88, -0.88, -1.53], ["O", -0.88, 0.88, -1.53], ["O", 0.88, -0.88, 1.53], ["O", -0.88, 0.88, 1.53], ["Ge", 0.0, 0.0, -2.93], ["Ge", 0.0, 0.0, 2.93], ["O", 3.04, -1.34, 0.0], ["O", 1.34, -3.05, 0.0], ["O", -3.05, 1.34, 0.0], ["O", -1.34, 3.05, 0.0], ["O", 1.35, 1.35, -2.88], ["O", -1.35, -1.35, -2.88], ["O", 1.35, 1.35, 2.88], ["O", -1.35, -1.35, 2.88]], "0, not settled": [["O", 0.87, -0.88, 1.52], ["O", -0.88, 0.88, -1.52], ["O", 0.89, -0.9, -1.55], ["O", -0.9, 0.9, 1.55], ["O", 1.44, 1.44, 0.0], ["O", -1.44, -1.44, 0.0], ["Ge", 0.01, -0.01, -2.91], ["Ge", -0.01, 0.01, 2.91], ["O", 3.05, -1.34, 0.0], ["O", -3.05, 1.34, 0.0], ["O", 1.34, -3.05, 0.0], ["O", -1.34, 3.05, 0.0], ["Ge", -2.22, 2.22, -1.43], ["Ge", 2.22, -2.22, 1.43], ["O", 1.35, 1.36, -2.88], ["O", 1.36, 1.35, 2.88]], "-1, not settled": [["O", 1.44, 1.43, 0.0], ["O", -1.44, -1.44, 0.0], ["O", -0.91, 0.91, 1.6], ["O", 0.91, -0.92, 1.6], ["O", 0.91, -0.91, -1.6], ["O", -0.91, 0.91, -1.6], ["Ge", 0.0, 0.0, -2.9], ["Ge", 0.0, 0.0, 2.9], ["O", -3.05, 1.34, 0.0], ["O", 3.05, -1.34, 0.0], ["O", -1.35, 3.05, 0.0], ["O", 1.35, -3.06, 0.0], ["Ge", -2.21, 2.21, -1.45], ["Ge", -2.21, 2.21, 1.45], ["Ge", 2.21, -2.21, 1.45], ["Ge", 2.21, -2.21, -1.45]], "-2, not settled": [["O", 1.46, 1.45, 0.0], ["O", -1.45, -1.46, 0.0], ["O", -0.91, 0.91, 1.62], ["O", 0.91, -0.91, -1.62], ["O", -0.96, 0.97, -1.71], ["O", 0.97, -0.96, 1.71], ["Ge", -0.01, 0.02, -2.89], ["Ge", 0.02, -0.02, 2.89], ["O", -3.06, 1.35, -0.01], ["O", -1.35, 3.06, 0.0], ["O", 1.35, -3.06, 0.01], ["O", 3.06, -1.35, 0.01], ["Ge", -2.19, 2.19, 1.45], ["Ge", 2.19, -2.19, -1.45], ["Ge", -2.21, 2.21, -1.47], ["Ge", 2.21, -2.21, 1.47]]}}}, "notes": {"on all the methods": ["Charges from +1 to −3 were calculated, in a supercell of 96 atoms whose images lie 10.5 Å apart. There, at one mean-value k-point, away from Γ, VASP relaxed 20 defect structures with PBEsol, and then, with r²SCAN, the best at each charge that the defect held. A relaxation stops, often at its first step in the second functional, once it is predicted to gain under 4 meV more in the first or 8 meV in the second (16 after its first step), and that gain is counted. One that runs out of steps may have up to 50 meV left. The size correction (after Kumagai and Oba) uses a static permittivity of 10.5 to 14.3 by axis.", "Only the nearest neighbours are listed, so longer bonds may be left out.", "Every value leaves out spin–orbit coupling, which in r²SCAN hardly changes the host's gap.", "The host was relaxed with its symmetry kept. On a coarser k-mesh that both codes took, VASP's gap with the supercell's PAW files differs from our DFT code's in HSE06 by −0.042 eV (−1.1%), and in DD-RSH-CAM by −0.134 eV (−2.6%). The conduction-band bottom is set by our DFT code's gap, so depths below it from VASP's cells would change by as much against VASP's own.", "DD-RSH-CAM's share of exact exchange comes from the electronic permittivity in r²SCAN, and wasn't made self-consistent. Fitted to the screening in the random-phase approximation on r²SCAN's bands, its inverse range is 1.53 Å⁻¹.", "The search can miss a lower structure. In the quickest 59 settled defects of a random sample, twelve further random starting structures at each charge that they held lowered the least energy at some Fermi level by over 0.1 eV in 8, in r²SCAN's first supercell, and by up to 1.3 eV (26% of that gap). This record's search had no such random structures.", "To scale any error here, 0.1 eV is 2.7% of this crystal's gap in HSE06. The tests and other runs of ours that the methods' notes cite mostly used earlier builds of the programs."], "on r²SCAN": ["The band edges are HSE06's, by our DFT code, 3.8 eV apart, with the top placed by VASP. Aligned by the mean electrostatic potential, HSE06's valence-band top lies 0.94 eV below r²SCAN's, and its conduction-band bottom 0.34 eV above r²SCAN's, whose gap is 2.48 eV with the supercell's settings. Unless it is said below, a deep level stays put while those edges move, so its depth changes by that edge's shift.", "The defect's levels aren't settled, since at a charge of −1 a run didn't finish or didn't settle.", "The study goes on without counting those runs of the defect, so none of the numbers below is settled. As the Fermi level rises through the gap, the defect's charge goes from +1 to 0, then −1, then −2. (+1/0) lies 1.21 eV above the valence-band top and 2.55 eV below the conduction-band bottom. (0/−1) lies 1.87 eV above the valence-band top and 1.89 eV below the conduction-band bottom. (−1/−2) lies 3.54 eV above the valence-band top and 0.22 eV below the conduction-band bottom.", "At a charge of −2, with one unpaired electron and 56% of the atoms' spin on one Ag, it has 6 O at 2.06 to 2.19 Å, where Ge had 6 O at 1.88 to 1.91 Å. At a charge of −1, with two unpaired electrons and 45% of the atoms' spin on one Ag, it has 6 O at 2.03 to 2.06 Å, where Ge had 6 O at 1.88 to 1.91 Å. At a charge of 0, with one unpaired electron and 41% of the atoms' spin on one Ag, it has 6 O at 1.96 to 2.04 Å, where Ge had 6 O at 1.88 to 1.91 Å. At a charge of +1, it has 6 O at 1.97 Å, where Ge had 6 O at 1.88 to 1.91 Å.", "Formation energy, not settled: 4.29 eV with the Fermi level in mid-gap (3.09 eV at the valence-band top and 2.19 eV at the conduction-band bottom), under the conditions of growth that favour the defect most, with chemical potentials, counted from the elements at 0 K, of 0.00 eV for Ag and −3.25 eV for Ge, in equilibrium with elemental Ag and O₂ gas at 1000 K and 1 bar.", "At a charge of 0 the defect can capture an electron from the conduction-band bottom, which frees 1.89 eV. Its luminescence isn't settled, since its levels aren't, so these numbers are only for information. The atoms then move, by 1.0 amu^½ Å in mass-weighted distance, and give 0.79 eV to phonons, so the emission peaks at 1.10 eV. Of that relaxation, 0.33 eV is the correction for the cell's size, mostly for the ions' polarisation beyond it. The motion and its forces are only those within the cell. By the forces that set off that motion, the phonons' mean energy is 83 meV, and so the Huang–Rhys factor is 9.5. That makes the band 0.60 eV wide at half its height in the cold, and 0.63 eV at 300 K. The two states' parabolas cross 0.39 eV up, which is the classical barrier to capture without light. Any error in HSE06's gap passes into these energies.", "At a charge of −1 at least one starting structure didn't settle, or moved atoms too far out for this cell, and is left out. Where Ag has a partly filled d or f shell, its levels are less sure, since r²SCAN misplaces such a shell. That near the conduction-band bottom, and at so high a charge, (−1/−2) may not lie in the gap at all, given the error of the correction for the cell's size.", "The chemical potentials rest on energies at 0 K in r²SCAN, by our DFT code, of the elements, the host and any competing phases, each relaxed within its symmetry and searched for lower magnetic states in small cells. Those phases were picked from lists of known and predicted crystals by earlier calculations and learned potentials' estimates, so one may have been missed. Unmeasured cells that seem to be only the host with a little of the guest weren't counted."], "on HSE06": ["The defect's levels aren't settled, since at a charge of −1 a run didn't finish or didn't settle. The study goes on without counting those runs of the defect, so none of the numbers below is settled.", "Our DFT code then relaxed the perfect cell and five of the defect's structures in HSE06, on the same lattice. The perfect cell's atoms moved by up to 0.01 Å, which gained 0.04 eV, and the defect's structures were given the same moves beforehand. The valence-band top and the gap of 3.78 eV are HSE06's by our DFT code for the crystal's own cell, whose atoms were relaxed likewise, but on a k-mesh and with its symmetry kept. That widened the gap by 0.02 eV.", "At each structure's end our DFT code searched for a lower electronic state, with the net spin free. The atoms were held in that search, so it can miss a state that is lower only once they have moved. For the states that count it found none more than 0.03 eV lower.", "As the Fermi level rises through the gap, the defect's charge goes from +1 to 0, then −1, then −2. (+1/0) lies 0.81 eV above the valence-band top and 2.96 eV below the conduction-band bottom. (0/−1) lies 1.45 eV above the valence-band top and 2.32 eV below the conduction-band bottom. (−1/−2) lies 3.06 eV above the valence-band top and 0.71 eV below the conduction-band bottom.", "Counting from the valence-band top, the study from r²SCAN's energies, in HSE06's gap of 3.76 eV on r²SCAN's structure, has (+1/0) at 1.21 eV; (0/−1) at 1.87 eV; (−1/−2) at 3.54 eV.", "At a charge of −2, with one unpaired electron and 59% of the atoms' spin on one Ag, it has 6 O at 2.07 to 2.19 Å, where Ge had 6 O at 1.87 to 1.92 Å. At a charge of −1, with two unpaired electrons and 46% of the atoms' spin on one Ag, it has 6 O at 2.05 Å, where Ge had 6 O at 1.87 to 1.92 Å. At a charge of 0, with one unpaired electron and 41% of the atoms' spin on one Ag, it has 6 O at 1.94 to 2.04 Å, where Ge had 6 O at 1.87 to 1.92 Å. At a charge of +1, it has 6 O at 1.95 Å, where Ge had 6 O at 1.87 to 1.92 Å.", "The defect's own relaxation in HSE06 gained 0.03 eV at +1, 0.01 eV at 0, 0.01 eV at −1, 0.02 eV at −2 and 0.13 eV at −3.", "At a charge of 0 the defect can capture an electron from the conduction-band bottom, which frees 2.32 eV. Its luminescence isn't settled, since its levels aren't, so these numbers are only for information. The atoms then move, by 1.1 amu^½ Å in mass-weighted distance, and give 0.96 eV to phonons, so the emission peaks at 1.37 eV. Of that relaxation, 0.34 eV is the correction for the cell's size, mostly for the ions' polarisation beyond it. The motion and its forces are only those within the cell. By the forces that set off that motion, the phonons' mean energy is 86 meV, and so the Huang–Rhys factor is 11. That makes the band 0.68 eV wide at half its height in the cold, and 0.70 eV at 300 K. The two states' parabolas cross 0.49 eV up, which is the classical barrier to capture without light. Any error in HSE06's gap passes into these energies.", "At a charge of −1 at least one starting structure didn't settle, or moved atoms too far out for this cell, and is left out. Where Ag has a partly filled d or f shell, its levels are less sure, since its starting structures and spins come from semilocal functionals, and a hybrid too can misplace such a shell."], "on DD-RSH-CAM": ["The defect's levels aren't settled, since at a charge of −1 a run didn't finish or didn't settle. The study goes on without counting those runs of the defect, so none of the numbers below is settled.", "Our DFT code then relaxed the perfect cell and five of the defect's structures in DD-RSH-CAM, on the same lattice. The perfect cell's atoms moved by up to 0.01 Å, which gained 0.12 eV, and the defect's structures were given the same moves beforehand. The valence-band top and the gap of 5.19 eV are DD-RSH-CAM's by our DFT code for the crystal's own cell, whose atoms were relaxed likewise, but on a k-mesh and with its symmetry kept. That widened the gap by 0.04 eV. DD-RSH-CAM's share of exact exchange falls from 100% at short range to 25% at long range, which is the inverse of the crystal's electronic permittivity, and is half way between at 0.3 Å.", "At each structure's end our DFT code searched for a lower electronic state, with the net spin free. The atoms were held in that search, so it can miss a state that is lower only once they have moved. For the states that count it found none more than 0.03 eV lower.", "As the Fermi level rises through the gap, the defect's charge goes from +1 to 0, then −1, then −2. (+1/0) lies 1.41 eV above the valence-band top and 3.78 eV below the conduction-band bottom. (0/−1) lies 1.92 eV above the valence-band top and 3.27 eV below the conduction-band bottom. (−1/−2) lies 3.79 eV above the valence-band top and 1.40 eV below the conduction-band bottom.", "Counting from the valence-band top, the study from r²SCAN's energies, in HSE06's gap of 3.8 eV, has (+1/0) at 1.21 eV; (0/−1) at 1.87 eV; (−1/−2) at 3.54 eV. That puts (+1/0) 2.55 eV, (0/−1) 1.89 eV and (−1/−2) 0.22 eV below HSE06's conduction-band bottom.", "At a charge of −2, with one unpaired electron and 62% of the atoms' spin on one Ag, it has 6 O at 2.07 to 2.20 Å, where Ge had 6 O at 1.87 to 1.92 Å. At a charge of −1, with two unpaired electrons and 48% of the atoms' spin on one Ag, it has 6 O at 2.05 Å, where Ge had 6 O at 1.87 to 1.92 Å. At a charge of 0, with one unpaired electron and 75% of the atoms' spin on one Ag and two O, it has 6 O at 1.94 to 2.05 Å, where Ge had 6 O at 1.87 to 1.92 Å. At a charge of +1, it has 6 O at 1.94 Å, where Ge had 6 O at 1.87 to 1.92 Å.", "The defect's own relaxation in DD-RSH-CAM gained 0.05 eV at +1, 0.02 eV at 0, 0.02 eV at −1, 0.05 eV at −2 and 0.25 eV at −3.", "At a charge of 0 the defect can capture an electron from the conduction-band bottom, which frees 3.27 eV. Its luminescence isn't settled, since its levels aren't, so these numbers are only for information. The atoms then move, by 1.2 amu^½ Å in mass-weighted distance, and give 1.06 eV to phonons, so the emission peaks at 2.21 eV. Of that relaxation, 0.35 eV is the correction for the cell's size, mostly for the ions' polarisation beyond it. The motion and its forces are only those within the cell. By the forces that set off that motion, the phonons' mean energy is 88 meV, and so the Huang–Rhys factor is 12. That makes the band 0.72 eV wide at half its height in the cold, and 0.74 eV at 300 K. The two states' parabolas cross 1.2 eV up, which is the classical barrier to capture without light. Any error in DD-RSH-CAM's gap passes into these energies.", "At a charge of −1 at least one starting structure didn't settle, or moved atoms too far out for this cell, and is left out. Where Ag has a partly filled d or f shell, its levels are less sure, since its starting structures and spins come from semilocal functionals, and a hybrid too can misplace such a shell."]}, "run_times": ["HSE06 single point, with a search for lower states, in our DFT code, 2 runs (96 atoms): 311 to 832 s each on 8 vCPUs (AMD EPYC, Intel Xeon).", "HSE06 relaxation, with a search for lower states, in our DFT code, 6 runs (96 atoms): 208 to 2,696 s each on 8 vCPUs (AMD EPYC, Intel Xeon).", "HSE06 band edges of the host in our DFT code (6 atoms): 5 s on 16 vCPUs (AMD EPYC).", "HSE06 relaxation of the host's own cell in our DFT code (6 atoms): 18 s on 8 vCPUs (AMD EPYC).", "HSE06 band edges of the host in our DFT code (6 atoms): 11 s on 8 vCPUs (AMD EPYC).", "DD-RSH-CAM single point, with a search for lower states, in our DFT code, 2 runs (96 atoms): 430 to 795 s each on 8 vCPUs (AMD EPYC).", "DD-RSH-CAM relaxation, with a search for lower states, in our DFT code, 6 runs (96 atoms): 293 to 4,051 s each on 8 vCPUs (AMD EPYC, Intel Xeon).", "DD-RSH-CAM band edges of the host in our DFT code (6 atoms): 8 s on 16 vCPUs (AMD EPYC).", "DD-RSH-CAM relaxation of the host's own cell in our DFT code (6 atoms): 23 s on 8 vCPUs (AMD EPYC).", "DD-RSH-CAM band edges of the host in our DFT code (6 atoms): 26 s on 8 vCPUs (AMD EPYC)."]}